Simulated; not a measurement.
{"formula": "Lu4(Te4O10)(SO4)4", "space_group": "P-1", "property": "band gap under pressure", "method": {"name": "r²SCAN, from cells of slightly less and more volume with the shape and atoms relaxed, at 0 K", "program": "dft", "known_error": "In our tests of r²SCAN on nine mostly stiff crystals without moments, the gap's dE/d ln V was on average 1.0 eV from the measured one and its dE/dP 7 meV per GPa, though a soft crystal's error per GPa can be many times that."}, "notes": ["The slopes leave out spin–orbit coupling, which can change them.", "The remaining notes are on the crystal's structure and ground state.", "The gap in r²SCAN is typically 20 to 30% too narrow, by our tests."], "values": {"gap_slope_with_pressure_meV_per_GPa": -94.8, "gap_slope_with_log_volume_eV": 2.59, "least_direct_gap_slope_with_log_volume_eV": 2.51, "hydrostatic_bulk_modulus_GPa": 27.3}, "structure": {"cell": {"a": 5.336, "b": 8.216, "c": 13.218, "alpha": 88.82, "beta": 87.53, "gamma": 72.7}, "sites": [["Lu", "2i", 0.0946, 0.2312, 0.3798], ["Lu", "2i", 0.2349, 0.2247, 0.8739], ["Te", "2i", 0.4473, 0.5739, 0.365], ["Te", "2i", 0.458, 0.4451, 0.1169], ["S", "2i", 0.1126, 0.0845, 0.1265], ["S", "2i", 0.2693, 0.0764, 0.6211], ["O", "2i", 0.0479, 0.1901, 0.2191], ["O", "2i", 0.1078, 0.9813, 0.8938], ["O", "2i", 0.1278, 0.5889, 0.133], ["O", "2i", 0.1479, 0.1633, 0.7151], ["O", "2i", 0.1543, 0.1973, 0.0433], ["O", "2i", 0.1545, 0.9414, 0.596], ["O", "2i", 0.2165, 0.207, 0.5389], ["O", "2i", 0.254, 0.5647, 0.5754], ["O", "2i", 0.3091, 0.4013, 0.332], ["O", "2i", 0.3547, 0.9434, 0.1401], ["O", "2i", 0.3904, 0.4055, 0.9617], ["O", "2i", 0.409, 0.4182, 0.7718], ["O", "2i", 0.4451, 0.994, 0.3682]], "relaxed_in": "r²SCAN", "starting_structure": "a measured one from the Crystallography Open Database"}, "ground_state": {"method": "r²SCAN", "program": "dft", "energy_above_hull_meV_per_atom": 0, "band_gap_eV": 4.25, "band_gap_with_spin_orbit_eV": 4.2, "magnetic_order": "none"}, "notes_on_the_results": {"notes": ["With 2% less and more volume (steps of 0.02 in ln V), and the shape and atoms relaxed, the pressure changes by +0.61 and −0.48 GPa, which is a bulk modulus of 27.3 GPa. Each 1% of volume changes a by 0.39%, b by 0.15% and c by 0.39%, and the angles too.", "The r²SCAN gap changes by −48 meV when squeezed and by +55 meV when stretched, so dE/d ln V is 2.59 eV and dE/dP is −94.8 meV per GPa.", "The least direct gap changes by −47 meV when squeezed and by +53 meV when stretched, so its dE/d ln V is 2.51 eV and its dE/dP is −91.8 meV per GPa."]}, "run_times": {"this_property": ["r²SCAN relaxation in a fixed cell, 11 runs (38 atoms, 84 k-points): from 56 s to 4.4 min (both of those: 6 steps) on 16 vCPUs, summing to 24 min.", "r²SCAN single point with band energies, 3 runs (38 atoms, 24 k-points, bands at 59 k-points): 18 to 19 s each on 16 vCPUs (AMD EPYC), summing to 56 s.", "Together these used 6.6 vCPU-hours."]}}